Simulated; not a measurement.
{"series": "interstitial Si in a stack of Si₀.₇₅Ge₀.₂₅ on Si(001), by its depth at interface 1, the (001) interface of Si₀.₇₅Ge₀.₂₅ under Si", "what_changes": "its depth, and with it the local bonds and strain, and the potential of any built-in field, which in a glass is an accident of this small cell", "about": "These values are gathered from the members' own records, and the series may have further members that aren't given here. A pair of members is compared in the methods that have both. The methods disagree on it if two put it in opposite orders, each by more than any stated margin, and it's otherwise too close to tell if one is within that margin. Signs are counted likewise. A percentage is null where the mean size is within the margin. Agreement between methods doesn't show that they're right.", "quantities": [{"quantity": "the formation energy of charge −1, in eV, with atoms exchanged with their elements and the Fermi level at the valence edge of Si₀.₇₅Ge₀.₂₅", "methods_and_checks": ["Plane-wave PAW DFT, with waves that fade out about a cutoff of 510 eV and end at 561, the one k-point (¼, ¼, ¼) and 0.01 eV of Gaussian smearing. The meta-GGA r²SCAN and the screened hybrid HSE06 each relaxed all the atoms, at a fixed lattice. Each cell is a periodic stack of 200 to 350 atoms or so, and a charge's images are corrected for in a model of layered dielectrics. Each charge has the lowest form that a search found near that site with the charge kept at the defect. Where a level lies outside the stack's gap, one of its charges is only metastable, and may lie several eV over a form that gives its carrier to the bands. A layer's band edges are calculated apart, in the same functional on a k-mesh, and lined up by the potential at its inner atoms. They are the bulk material's, and lack a thin layer's confinement, though a monolayer's are those of the lone sheet. A crystal's have r²SCAN's shift from spin–orbit coupling, which nothing else has, and a glass's lie in the tails of its bands. Against 10 measured levels of dangling bonds at Si and SiC under SiO₂, HSE06 was 0.58 eV off on average (28% of the gap). That failed our check, as it did no better between like cases than predicting no change. On Si its +1/0 levels were on average 0.31 eV too low (28%), and its 0/−1 levels 0.13 eV too high (12%). On SiC those of a C adatom over a second-layer C, which may not be the measured centre, were 2.01 eV too high (62%). Against 46 measured levels of main-group defects in bulk crystals, placed in the middle of such stacks' channels, HSE06 gave a value for 43, and was 0.13 eV off on average (7% of the gap). That missed our marks, but beat predicting no change between like cases. Against 24 measured levels of transition metals placed likewise, HSE06 was 0.18 eV off on average (13% of the gap). That passed our check. Against 7 measured valence offsets of heterojunctions, HSE06 was 0.12 eV off on average (23% of their size). That missed our marks, but beat predicting no change between like cases. HSE06's isotropic hyperfine couplings were a median of 22% from 9 measured ones. That missed our marks, but beat predicting no change between like cases."], "members": [{"member": "6.9 Å into the Si₀.₇₅Ge₀.₂₅ from interface 2, the (001) interface of Si under Si₀.₇₅Ge₀.₂₅ (started beside Si66)", "note": "In charge 0 the atoms ended in different forms in HSE06 and r²SCAN, so part of their difference is one of structure. In HSE06's charge 0 the added atom has displaced one of the stack's own, which leaves Si66 as the interstitial. ", "HSE06": 4.98, "HISS": 5.68, "r²SCAN": 4.71}, {"member": "1.6 Å into the Si from interface 1, the (001) interface of Si₀.₇₅Ge₀.₂₅ under Si (started beside Si125)", "note": "In charge 0 the atoms ended in different forms in HSE06 and r²SCAN, so part of their difference is one of structure. In HSE06's charge +2 and +1 the added atom has displaced one of the stack's own, which leaves Si131 as the interstitial. ", "HSE06": 4.95, "HISS": 5.64, "r²SCAN": 4.68}, {"member": "6.8 Å into the Si from interface 1, the (001) interface of Si₀.₇₅Ge₀.₂₅ under Si (started beside Si180)", "note": "In charge 0 the atoms ended in different forms in HSE06 and r²SCAN, so part of their difference is one of structure. In HSE06's charge +2 the added atom has pushed one of the stack's own over 2 Å away. The place given is the added atom's, and the trap may lie several Å from it.", "HSE06": 4.94, "HISS": 5.63, "r²SCAN": 4.66}], "agreement": {"margin": 0.05, "all methods": {"on_each_member's_sign": {"agree": 3, "disagree": 0}, "on_each_pair's_order": {"agree": 0, "disagree": 0, "too_close_to_tell": 3}}, "HISS against HSE06": {"on_each_member's_sign": {"agree": 3, "disagree": 0}, "on_each_pair's_order": {"agree": 0, "disagree": 0, "too_close_to_tell": 3}, "mean_difference": 0.693, "mean_absolute_difference_as_percent_of_the_mean_size": 14.0, "mean_absolute_difference_in_changes_between_members_as_percent_of_their_mean_size": null}, "r²SCAN against HSE06": {"on_each_member's_sign": {"agree": 3, "disagree": 0}, "on_each_pair's_order": {"agree": 0, "disagree": 0, "too_close_to_tell": 3}, "mean_difference": -0.273, "mean_absolute_difference_as_percent_of_the_mean_size": 5.5, "mean_absolute_difference_in_changes_between_members_as_percent_of_their_mean_size": null}}}, {"quantity": "the formation energy of charge +2, in eV, with atoms exchanged with their elements and the Fermi level at the valence edge of Si₀.₇₅Ge₀.₂₅", "methods_and_checks": ["Plane-wave PAW DFT, with waves that fade out about a cutoff of 510 eV and end at 561, the one k-point (¼, ¼, ¼) and 0.01 eV of Gaussian smearing. The meta-GGA r²SCAN and the screened hybrid HSE06 each relaxed all the atoms, at a fixed lattice. Each cell is a periodic stack of 200 to 350 atoms or so, and a charge's images are corrected for in a model of layered dielectrics. Each charge has the lowest form that a search found near that site with the charge kept at the defect. Where a level lies outside the stack's gap, one of its charges is only metastable, and may lie several eV over a form that gives its carrier to the bands. A layer's band edges are calculated apart, in the same functional on a k-mesh, and lined up by the potential at its inner atoms. They are the bulk material's, and lack a thin layer's confinement, though a monolayer's are those of the lone sheet. A crystal's have r²SCAN's shift from spin–orbit coupling, which nothing else has, and a glass's lie in the tails of its bands. Against 10 measured levels of dangling bonds at Si and SiC under SiO₂, HSE06 was 0.58 eV off on average (28% of the gap). That failed our check, as it did no better between like cases than predicting no change. On Si its +1/0 levels were on average 0.31 eV too low (28%), and its 0/−1 levels 0.13 eV too high (12%). On SiC those of a C adatom over a second-layer C, which may not be the measured centre, were 2.01 eV too high (62%). Against 46 measured levels of main-group defects in bulk crystals, placed in the middle of such stacks' channels, HSE06 gave a value for 43, and was 0.13 eV off on average (7% of the gap). That missed our marks, but beat predicting no change between like cases. Against 24 measured levels of transition metals placed likewise, HSE06 was 0.18 eV off on average (13% of the gap). That passed our check. Against 7 measured valence offsets of heterojunctions, HSE06 was 0.12 eV off on average (23% of their size). That missed our marks, but beat predicting no change between like cases. HSE06's isotropic hyperfine couplings were a median of 22% from 9 measured ones. That missed our marks, but beat predicting no change between like cases."], "members": [{"member": "7.6 Å into the Si₀.₇₅Ge₀.₂₅ from interface 2, the (001) interface of Si under Si₀.₇₅Ge₀.₂₅ (started beside Si66)", "note": "In charge 0 the atoms ended in different forms in HSE06 and r²SCAN, so part of their difference is one of structure. In HSE06's charge 0 the added atom has displaced one of the stack's own, which leaves Si66 as the interstitial. ", "HSE06": 3.26, "HISS": 3.41, "r²SCAN": 3.6}, {"member": "0.7 Å into the Si₀.₇₅Ge₀.₂₅ from interface 1, the (001) interface of Si₀.₇₅Ge₀.₂₅ under Si (started beside Si125)", "note": "In charge 0 the atoms ended in different forms in HSE06 and r²SCAN, so part of their difference is one of structure. In HSE06's charge +2 and +1 the added atom has displaced one of the stack's own, which leaves Si131 as the interstitial. ", "HSE06": 3.26, "HISS": 3.42, "r²SCAN": 3.62}, {"member": "2.0 Å into the Si from interface 1, the (001) interface of Si₀.₇₅Ge₀.₂₅ under Si (started beside Si117)", "note": "In HSE06's charge +2 and 0 the added atom has displaced one of the stack's own, which leaves Si121 or Si127 as the interstitial. In HSE06's charge +1 the added atom has pushed one of the stack's own over 2 Å away. The place given is the added atom's, and the trap may lie several Å from it.", "HSE06": 3.3, "HISS": 3.45, "r²SCAN": 3.63}, {"member": "7.6 Å into the Si from interface 1, the (001) interface of Si₀.₇₅Ge₀.₂₅ under Si (started beside Si180)", "note": "In charge 0 the atoms ended in different forms in HSE06 and r²SCAN, so part of their difference is one of structure. In HSE06's charge +2 the added atom has pushed one of the stack's own over 2 Å away. The place given is the added atom's, and the trap may lie several Å from it.", "HSE06": 3.39, "HISS": 3.54, "r²SCAN": 3.72}], "agreement": {"margin": 0.05, "all methods": {"on_each_member's_sign": {"agree": 4, "disagree": 0}, "on_each_pair's_order": {"agree": 3, "disagree": 0, "too_close_to_tell": 3}}, "HISS against HSE06": {"on_each_member's_sign": {"agree": 4, "disagree": 0}, "on_each_pair's_order": {"agree": 3, "disagree": 0, "too_close_to_tell": 3}, "mean_difference": 0.153, "mean_absolute_difference_as_percent_of_the_mean_size": 4.6, "mean_absolute_difference_in_changes_between_members_as_percent_of_their_mean_size": 7.0}, "r²SCAN against HSE06": {"on_each_member's_sign": {"agree": 4, "disagree": 0}, "on_each_pair's_order": {"agree": 3, "disagree": 0, "too_close_to_tell": 3}, "mean_difference": 0.34, "mean_absolute_difference_as_percent_of_the_mean_size": 10.3, "mean_absolute_difference_in_changes_between_members_as_percent_of_their_mean_size": 23.3}}}, {"quantity": "the level +2/+1, in eV over the valence edge of Si₀.₇₅Ge₀.₂₅", "methods_and_checks": ["Plane-wave PAW DFT, with waves that fade out about a cutoff of 510 eV and end at 561, the one k-point (¼, ¼, ¼) and 0.01 eV of Gaussian smearing. The meta-GGA r²SCAN and the screened hybrid HSE06 each relaxed all the atoms, at a fixed lattice. Each cell is a periodic stack of 200 to 350 atoms or so, and a charge's images are corrected for in a model of layered dielectrics. Each charge has the lowest form that a search found near that site with the charge kept at the defect. Where a level lies outside the stack's gap, one of its charges is only metastable, and may lie several eV over a form that gives its carrier to the bands. A layer's band edges are calculated apart, in the same functional on a k-mesh, and lined up by the potential at its inner atoms. They are the bulk material's, and lack a thin layer's confinement, though a monolayer's are those of the lone sheet. A crystal's have r²SCAN's shift from spin–orbit coupling, which nothing else has, and a glass's lie in the tails of its bands. Against 10 measured levels of dangling bonds at Si and SiC under SiO₂, HSE06 was 0.58 eV off on average (28% of the gap). That failed our check, as it did no better between like cases than predicting no change. On Si its +1/0 levels were on average 0.31 eV too low (28%), and its 0/−1 levels 0.13 eV too high (12%). On SiC those of a C adatom over a second-layer C, which may not be the measured centre, were 2.01 eV too high (62%). Against 46 measured levels of main-group defects in bulk crystals, placed in the middle of such stacks' channels, HSE06 gave a value for 43, and was 0.13 eV off on average (7% of the gap). That missed our marks, but beat predicting no change between like cases. Against 24 measured levels of transition metals placed likewise, HSE06 was 0.18 eV off on average (13% of the gap). That passed our check. Against 7 measured valence offsets of heterojunctions, HSE06 was 0.12 eV off on average (23% of their size). That missed our marks, but beat predicting no change between like cases. HSE06's isotropic hyperfine couplings were a median of 22% from 9 measured ones. That missed our marks, but beat predicting no change between like cases."], "members": [{"member": "in charge +2, 7.6 Å into the Si₀.₇₅Ge₀.₂₅ from interface 2, the (001) interface of Si under Si₀.₇₅Ge₀.₂₅; in charge +1, 7.9 Å into the Si₀.₇₅Ge₀.₂₅ from interface 1, the (001) interface of Si₀.₇₅Ge₀.₂₅ under Si (started beside Si66)", "note": "In HSE06 these two charges are never the lowest together. In charge 0 the atoms ended in different forms in HSE06 and r²SCAN, so part of their difference is one of structure. In HSE06's charge 0 the added atom has displaced one of the stack's own, which leaves Si66 as the interstitial. ", "HSE06": 0.46, "HISS": 0.59, "TASK": 0.29, "r²SCAN": 0.22}, {"member": "in charge +2, 0.7 Å into the Si₀.₇₅Ge₀.₂₅ from interface 1, the (001) interface of Si₀.₇₅Ge₀.₂₅ under Si; in charge +1, 0.9 Å into the Si₀.₇₅Ge₀.₂₅ from interface 1, the (001) interface of Si₀.₇₅Ge₀.₂₅ under Si (started beside Si125)", "note": "In HSE06 these two charges are never the lowest together. In charge 0 the atoms ended in different forms in HSE06 and r²SCAN, so part of their difference is one of structure. In HSE06's charge +2 and +1 the added atom has displaced one of the stack's own, which leaves Si131 as the interstitial. ", "HSE06": 0.53, "HISS": 0.66, "TASK": 0.32, "r²SCAN": 0.27}, {"member": "in charge +2, 2.0 Å into the Si from interface 1, the (001) interface of Si₀.₇₅Ge₀.₂₅ under Si; in charge +1, 0.7 Å into the Si₀.₇₅Ge₀.₂₅ from interface 1, the (001) interface of Si₀.₇₅Ge₀.₂₅ under Si (started beside Si117)", "note": "In HSE06 these two charges are never the lowest together. In HSE06's charge +2 and 0 the added atom has displaced one of the stack's own, which leaves Si121 or Si127 as the interstitial. In HSE06's charge +1 the added atom has pushed one of the stack's own over 2 Å away. The place given is the added atom's, and the trap may lie several Å from it.", "HSE06": 0.48, "HISS": 0.61, "TASK": 0.35, "r²SCAN": 0.26}, {"member": "in charge +2, 7.6 Å into the Si from interface 1, the (001) interface of Si₀.₇₅Ge₀.₂₅ under Si; in charge +1, 7.2 Å into the Si from interface 1, the (001) interface of Si₀.₇₅Ge₀.₂₅ under Si (started beside Si180)", "note": "In HSE06 these two charges are never the lowest together. In charge 0 the atoms ended in different forms in HSE06 and r²SCAN, so part of their difference is one of structure. In HSE06's charge +2 the added atom has pushed one of the stack's own over 2 Å away. The place given is the added atom's, and the trap may lie several Å from it.", "HSE06": 0.43, "HISS": 0.56, "TASK": 0.26, "r²SCAN": 0.19}], "agreement": {"margin": 0.05, "HISS against HSE06": {"on_each_member's_sign": {"agree": 4, "disagree": 0}, "on_each_pair's_order": {"agree": 2, "disagree": 0, "too_close_to_tell": 4}, "mean_difference": 0.13, "mean_absolute_difference_as_percent_of_the_mean_size": 27.4, "mean_absolute_difference_in_changes_between_members_as_percent_of_their_mean_size": 0.0}, "TASK against HSE06": {"on_each_member's_sign": {"agree": 4, "disagree": 0}, "on_each_pair's_order": {"agree": 1, "disagree": 0, "too_close_to_tell": 5}, "mean_difference": -0.17, "mean_absolute_difference_as_percent_of_the_mean_size": 35.8, "mean_absolute_difference_in_changes_between_members_as_percent_of_their_mean_size": 75.0}, "r²SCAN against HSE06": {"on_each_member's_sign": {"agree": 4, "disagree": 0}, "on_each_pair's_order": {"agree": 1, "disagree": 0, "too_close_to_tell": 5}, "mean_difference": -0.24, "mean_absolute_difference_as_percent_of_the_mean_size": 50.5, "mean_absolute_difference_in_changes_between_members_as_percent_of_their_mean_size": 37.5}}}, {"quantity": "the level 0/−1, in eV over the valence edge of Si₀.₇₅Ge₀.₂₅", "methods_and_checks": ["Plane-wave PAW DFT, with waves that fade out about a cutoff of 510 eV and end at 561, the one k-point (¼, ¼, ¼) and 0.01 eV of Gaussian smearing. The meta-GGA r²SCAN and the screened hybrid HSE06 each relaxed all the atoms, at a fixed lattice. Each cell is a periodic stack of 200 to 350 atoms or so, and a charge's images are corrected for in a model of layered dielectrics. Each charge has the lowest form that a search found near that site with the charge kept at the defect. Where a level lies outside the stack's gap, one of its charges is only metastable, and may lie several eV over a form that gives its carrier to the bands. A layer's band edges are calculated apart, in the same functional on a k-mesh, and lined up by the potential at its inner atoms. They are the bulk material's, and lack a thin layer's confinement, though a monolayer's are those of the lone sheet. A crystal's have r²SCAN's shift from spin–orbit coupling, which nothing else has, and a glass's lie in the tails of its bands. Against 10 measured levels of dangling bonds at Si and SiC under SiO₂, HSE06 was 0.58 eV off on average (28% of the gap). That failed our check, as it did no better between like cases than predicting no change. On Si its +1/0 levels were on average 0.31 eV too low (28%), and its 0/−1 levels 0.13 eV too high (12%). On SiC those of a C adatom over a second-layer C, which may not be the measured centre, were 2.01 eV too high (62%). Against 46 measured levels of main-group defects in bulk crystals, placed in the middle of such stacks' channels, HSE06 gave a value for 43, and was 0.13 eV off on average (7% of the gap). That missed our marks, but beat predicting no change between like cases. Against 24 measured levels of transition metals placed likewise, HSE06 was 0.18 eV off on average (13% of the gap). That passed our check. Against 7 measured valence offsets of heterojunctions, HSE06 was 0.12 eV off on average (23% of their size). That missed our marks, but beat predicting no change between like cases. HSE06's isotropic hyperfine couplings were a median of 22% from 9 measured ones. That missed our marks, but beat predicting no change between like cases."], "members": [{"member": "in charge 0, 6.8 Å into the Si₀.₇₅Ge₀.₂₅ from interface 1, the (001) interface of Si₀.₇₅Ge₀.₂₅ under Si; in charge −1, 6.9 Å into the Si₀.₇₅Ge₀.₂₅ from interface 2, the (001) interface of Si under Si₀.₇₅Ge₀.₂₅ (started beside Si66)", "note": "In charge 0 the atoms ended in different forms in HSE06 and r²SCAN, so part of their difference is one of structure. In HSE06's charge 0 the added atom has displaced one of the stack's own, which leaves Si66 as the interstitial. ", "HSE06": 0.9, "HISS": 1.15, "TASK": 0.77, "r²SCAN": 0.66}, {"member": "in charge 0, 1.5 Å into the Si from interface 1, the (001) interface of Si₀.₇₅Ge₀.₂₅ under Si; in charge −1, 1.6 Å into the Si from interface 1, the (001) interface of Si₀.₇₅Ge₀.₂₅ under Si (started beside Si125)", "note": "In charge 0 the atoms ended in different forms in HSE06 and r²SCAN, so part of their difference is one of structure. In HSE06's charge +2 and +1 the added atom has displaced one of the stack's own, which leaves Si131 as the interstitial. ", "HSE06": 0.83, "HISS": 1.07, "TASK": 0.69, "r²SCAN": 0.54}, {"member": "in charge 0, 7.0 Å into the Si from interface 1, the (001) interface of Si₀.₇₅Ge₀.₂₅ under Si; in charge −1, 6.8 Å into the Si from interface 1, the (001) interface of Si₀.₇₅Ge₀.₂₅ under Si (started beside Si180)", "note": "In charge 0 the atoms ended in different forms in HSE06 and r²SCAN, so part of their difference is one of structure. In HSE06's charge +2 the added atom has pushed one of the stack's own over 2 Å away. The place given is the added atom's, and the trap may lie several Å from it.", "HSE06": 0.8, "HISS": 1.05, "TASK": 0.66, "r²SCAN": 0.54}], "agreement": {"margin": 0.05, "HISS against HSE06": {"on_each_member's_sign": {"agree": 3, "disagree": 0}, "on_each_pair's_order": {"agree": 2, "disagree": 0, "too_close_to_tell": 1}, "mean_difference": 0.247, "mean_absolute_difference_as_percent_of_the_mean_size": 29.2, "mean_absolute_difference_in_changes_between_members_as_percent_of_their_mean_size": 10.0}, "TASK against HSE06": {"on_each_member's_sign": {"agree": 3, "disagree": 0}, "on_each_pair's_order": {"agree": 2, "disagree": 0, "too_close_to_tell": 1}, "mean_difference": -0.137, "mean_absolute_difference_as_percent_of_the_mean_size": 16.2, "mean_absolute_difference_in_changes_between_members_as_percent_of_their_mean_size": 10.0}, "r²SCAN against HSE06": {"on_each_member's_sign": {"agree": 3, "disagree": 0}, "on_each_pair's_order": {"agree": 2, "disagree": 0, "too_close_to_tell": 1}, "mean_difference": -0.263, "mean_absolute_difference_as_percent_of_the_mean_size": 31.2, "mean_absolute_difference_in_changes_between_members_as_percent_of_their_mean_size": 50.0}}}, {"quantity": "the level +2/0, in eV over the valence edge of Si₀.₇₅Ge₀.₂₅", "methods_and_checks": ["Plane-wave PAW DFT, with waves that fade out about a cutoff of 510 eV and end at 561, the one k-point (¼, ¼, ¼) and 0.01 eV of Gaussian smearing. The meta-GGA r²SCAN and the screened hybrid HSE06 each relaxed all the atoms, at a fixed lattice. Each cell is a periodic stack of 200 to 350 atoms or so, and a charge's images are corrected for in a model of layered dielectrics. Each charge has the lowest form that a search found near that site with the charge kept at the defect. Where a level lies outside the stack's gap, one of its charges is only metastable, and may lie several eV over a form that gives its carrier to the bands. A layer's band edges are calculated apart, in the same functional on a k-mesh, and lined up by the potential at its inner atoms. They are the bulk material's, and lack a thin layer's confinement, though a monolayer's are those of the lone sheet. A crystal's have r²SCAN's shift from spin–orbit coupling, which nothing else has, and a glass's lie in the tails of its bands. Against 10 measured levels of dangling bonds at Si and SiC under SiO₂, HSE06 was 0.58 eV off on average (28% of the gap). That failed our check, as it did no better between like cases than predicting no change. On Si its +1/0 levels were on average 0.31 eV too low (28%), and its 0/−1 levels 0.13 eV too high (12%). On SiC those of a C adatom over a second-layer C, which may not be the measured centre, were 2.01 eV too high (62%). Against 46 measured levels of main-group defects in bulk crystals, placed in the middle of such stacks' channels, HSE06 gave a value for 43, and was 0.13 eV off on average (7% of the gap). That missed our marks, but beat predicting no change between like cases. Against 24 measured levels of transition metals placed likewise, HSE06 was 0.18 eV off on average (13% of the gap). That passed our check. Against 7 measured valence offsets of heterojunctions, HSE06 was 0.12 eV off on average (23% of their size). That missed our marks, but beat predicting no change between like cases. HSE06's isotropic hyperfine couplings were a median of 22% from 9 measured ones. That missed our marks, but beat predicting no change between like cases."], "members": [{"member": "in charge +2, 7.6 Å into the Si₀.₇₅Ge₀.₂₅ from interface 2, the (001) interface of Si under Si₀.₇₅Ge₀.₂₅; in charge 0, 6.8 Å into the Si₀.₇₅Ge₀.₂₅ from interface 1, the (001) interface of Si₀.₇₅Ge₀.₂₅ under Si (started beside Si66)", "note": "In charge 0 the atoms ended in different forms in HSE06 and r²SCAN, so part of their difference is one of structure. In HSE06's charge 0 the added atom has displaced one of the stack's own, which leaves Si66 as the interstitial. ", "HSE06": 0.41, "HISS": 0.56, "TASK": 0.3, "r²SCAN": 0.22}, {"member": "in charge +2, 0.7 Å into the Si₀.₇₅Ge₀.₂₅ from interface 1, the (001) interface of Si₀.₇₅Ge₀.₂₅ under Si; in charge 0, 1.5 Å into the Si from interface 1, the (001) interface of Si₀.₇₅Ge₀.₂₅ under Si (started beside Si125)", "note": "In charge 0 the atoms ended in different forms in HSE06 and r²SCAN, so part of their difference is one of structure. In HSE06's charge +2 and +1 the added atom has displaced one of the stack's own, which leaves Si131 as the interstitial. ", "HSE06": 0.43, "HISS": 0.57, "TASK": 0.29, "r²SCAN": 0.26}, {"member": "in charge +2, 2.0 Å into the Si from interface 1, the (001) interface of Si₀.₇₅Ge₀.₂₅ under Si; in charge 0, 1.5 Å into the Si from interface 1, the (001) interface of Si₀.₇₅Ge₀.₂₅ under Si (started beside Si117)", "note": "In HSE06's charge +2 and 0 the added atom has displaced one of the stack's own, which leaves Si121 or Si127 as the interstitial. In HSE06's charge +1 the added atom has pushed one of the stack's own over 2 Å away. The place given is the added atom's, and the trap may lie several Å from it.", "HSE06": 0.39, "HISS": 0.54, "TASK": 0.28, "r²SCAN": 0.24}, {"member": "in charge +2, 7.6 Å into the Si from interface 1, the (001) interface of Si₀.₇₅Ge₀.₂₅ under Si; in charge 0, 7.0 Å into the Si from interface 1, the (001) interface of Si₀.₇₅Ge₀.₂₅ under Si (started beside Si180)", "note": "In charge 0 the atoms ended in different forms in HSE06 and r²SCAN, so part of their difference is one of structure. In HSE06's charge +2 the added atom has pushed one of the stack's own over 2 Å away. The place given is the added atom's, and the trap may lie several Å from it.", "HSE06": 0.37, "HISS": 0.52, "TASK": 0.26, "r²SCAN": 0.2}], "agreement": {"margin": 0.05, "HISS against HSE06": {"on_each_member's_sign": {"agree": 4, "disagree": 0}, "on_each_pair's_order": {"agree": 0, "disagree": 0, "too_close_to_tell": 6}, "mean_difference": 0.148, "mean_absolute_difference_as_percent_of_the_mean_size": 36.9, "mean_absolute_difference_in_changes_between_members_as_percent_of_their_mean_size": null}, "TASK against HSE06": {"on_each_member's_sign": {"agree": 4, "disagree": 0}, "on_each_pair's_order": {"agree": 0, "disagree": 0, "too_close_to_tell": 6}, "mean_difference": -0.117, "mean_absolute_difference_as_percent_of_the_mean_size": 29.4, "mean_absolute_difference_in_changes_between_members_as_percent_of_their_mean_size": null}, "r²SCAN against HSE06": {"on_each_member's_sign": {"agree": 4, "disagree": 0}, "on_each_pair's_order": {"agree": 1, "disagree": 0, "too_close_to_tell": 5}, "mean_difference": -0.17, "mean_absolute_difference_as_percent_of_the_mean_size": 42.5, "mean_absolute_difference_in_changes_between_members_as_percent_of_their_mean_size": null}}}, {"quantity": "the formation energy of charge +1, in eV, with atoms exchanged with their elements and the Fermi level at the valence edge of Si₀.₇₅Ge₀.₂₅", "methods_and_checks": ["Plane-wave PAW DFT, with waves that fade out about a cutoff of 510 eV and end at 561, the one k-point (¼, ¼, ¼) and 0.01 eV of Gaussian smearing. The meta-GGA r²SCAN and the screened hybrid HSE06 each relaxed all the atoms, at a fixed lattice. Each cell is a periodic stack of 200 to 350 atoms or so, and a charge's images are corrected for in a model of layered dielectrics. Each charge has the lowest form that a search found near that site with the charge kept at the defect. Where a level lies outside the stack's gap, one of its charges is only metastable, and may lie several eV over a form that gives its carrier to the bands. A layer's band edges are calculated apart, in the same functional on a k-mesh, and lined up by the potential at its inner atoms. They are the bulk material's, and lack a thin layer's confinement, though a monolayer's are those of the lone sheet. A crystal's have r²SCAN's shift from spin–orbit coupling, which nothing else has, and a glass's lie in the tails of its bands. Against 10 measured levels of dangling bonds at Si and SiC under SiO₂, HSE06 was 0.58 eV off on average (28% of the gap). That failed our check, as it did no better between like cases than predicting no change. On Si its +1/0 levels were on average 0.31 eV too low (28%), and its 0/−1 levels 0.13 eV too high (12%). On SiC those of a C adatom over a second-layer C, which may not be the measured centre, were 2.01 eV too high (62%). Against 46 measured levels of main-group defects in bulk crystals, placed in the middle of such stacks' channels, HSE06 gave a value for 43, and was 0.13 eV off on average (7% of the gap). That missed our marks, but beat predicting no change between like cases. Against 24 measured levels of transition metals placed likewise, HSE06 was 0.18 eV off on average (13% of the gap). That passed our check. Against 7 measured valence offsets of heterojunctions, HSE06 was 0.12 eV off on average (23% of their size). That missed our marks, but beat predicting no change between like cases. HSE06's isotropic hyperfine couplings were a median of 22% from 9 measured ones. That missed our marks, but beat predicting no change between like cases."], "members": [{"member": "7.9 Å into the Si₀.₇₅Ge₀.₂₅ from interface 1, the (001) interface of Si₀.₇₅Ge₀.₂₅ under Si (started beside Si66)", "note": "In charge 0 the atoms ended in different forms in HSE06 and r²SCAN, so part of their difference is one of structure. In HSE06's charge 0 the added atom has displaced one of the stack's own, which leaves Si66 as the interstitial. ", "HSE06": 3.72, "HISS": 4.01, "r²SCAN": 3.82}, {"member": "0.9 Å into the Si₀.₇₅Ge₀.₂₅ from interface 1, the (001) interface of Si₀.₇₅Ge₀.₂₅ under Si (started beside Si125)", "note": "In charge 0 the atoms ended in different forms in HSE06 and r²SCAN, so part of their difference is one of structure. In HSE06's charge +2 and +1 the added atom has displaced one of the stack's own, which leaves Si131 as the interstitial. ", "HSE06": 3.79, "HISS": 4.08, "r²SCAN": 3.89}, {"member": "0.7 Å into the Si₀.₇₅Ge₀.₂₅ from interface 1, the (001) interface of Si₀.₇₅Ge₀.₂₅ under Si (started beside Si117)", "note": "In HSE06's charge +2 and 0 the added atom has displaced one of the stack's own, which leaves Si121 or Si127 as the interstitial. In HSE06's charge +1 the added atom has pushed one of the stack's own over 2 Å away. The place given is the added atom's, and the trap may lie several Å from it.", "HSE06": 3.78, "HISS": 4.07, "r²SCAN": 3.89}, {"member": "7.2 Å into the Si from interface 1, the (001) interface of Si₀.₇₅Ge₀.₂₅ under Si (started beside Si180)", "note": "In charge 0 the atoms ended in different forms in HSE06 and r²SCAN, so part of their difference is one of structure. In HSE06's charge +2 the added atom has pushed one of the stack's own over 2 Å away. The place given is the added atom's, and the trap may lie several Å from it.", "HSE06": 3.82, "HISS": 4.1, "r²SCAN": 3.91}], "agreement": {"margin": 0.05, "all methods": {"on_each_member's_sign": {"agree": 4, "disagree": 0}, "on_each_pair's_order": {"agree": 3, "disagree": 0, "too_close_to_tell": 3}}, "HISS against HSE06": {"on_each_member's_sign": {"agree": 4, "disagree": 0}, "on_each_pair's_order": {"agree": 3, "disagree": 0, "too_close_to_tell": 3}, "mean_difference": 0.287, "mean_absolute_difference_as_percent_of_the_mean_size": 7.6, "mean_absolute_difference_in_changes_between_members_as_percent_of_their_mean_size": 9.7}, "r²SCAN against HSE06": {"on_each_member's_sign": {"agree": 4, "disagree": 0}, "on_each_pair's_order": {"agree": 3, "disagree": 0, "too_close_to_tell": 3}, "mean_difference": 0.1, "mean_absolute_difference_as_percent_of_the_mean_size": 2.6, "mean_absolute_difference_in_changes_between_members_as_percent_of_their_mean_size": 19.4}}}, {"quantity": "the level +1/0, in eV over the valence edge of Si₀.₇₅Ge₀.₂₅", "methods_and_checks": ["Plane-wave PAW DFT, with waves that fade out about a cutoff of 510 eV and end at 561, the one k-point (¼, ¼, ¼) and 0.01 eV of Gaussian smearing. The meta-GGA r²SCAN and the screened hybrid HSE06 each relaxed all the atoms, at a fixed lattice. Each cell is a periodic stack of 200 to 350 atoms or so, and a charge's images are corrected for in a model of layered dielectrics. Each charge has the lowest form that a search found near that site with the charge kept at the defect. Where a level lies outside the stack's gap, one of its charges is only metastable, and may lie several eV over a form that gives its carrier to the bands. A layer's band edges are calculated apart, in the same functional on a k-mesh, and lined up by the potential at its inner atoms. They are the bulk material's, and lack a thin layer's confinement, though a monolayer's are those of the lone sheet. A crystal's have r²SCAN's shift from spin–orbit coupling, which nothing else has, and a glass's lie in the tails of its bands. Against 10 measured levels of dangling bonds at Si and SiC under SiO₂, HSE06 was 0.58 eV off on average (28% of the gap). That failed our check, as it did no better between like cases than predicting no change. On Si its +1/0 levels were on average 0.31 eV too low (28%), and its 0/−1 levels 0.13 eV too high (12%). On SiC those of a C adatom over a second-layer C, which may not be the measured centre, were 2.01 eV too high (62%). Against 46 measured levels of main-group defects in bulk crystals, placed in the middle of such stacks' channels, HSE06 gave a value for 43, and was 0.13 eV off on average (7% of the gap). That missed our marks, but beat predicting no change between like cases. Against 24 measured levels of transition metals placed likewise, HSE06 was 0.18 eV off on average (13% of the gap). That passed our check. Against 7 measured valence offsets of heterojunctions, HSE06 was 0.12 eV off on average (23% of their size). That missed our marks, but beat predicting no change between like cases. HSE06's isotropic hyperfine couplings were a median of 22% from 9 measured ones. That missed our marks, but beat predicting no change between like cases."], "members": [{"member": "in charge +1, 7.9 Å into the Si₀.₇₅Ge₀.₂₅ from interface 1, the (001) interface of Si₀.₇₅Ge₀.₂₅ under Si; in charge 0, 6.8 Å into the Si₀.₇₅Ge₀.₂₅ from interface 1, the (001) interface of Si₀.₇₅Ge₀.₂₅ under Si (started beside Si66)", "note": "In HSE06 these two charges are never the lowest together. In charge 0 the atoms ended in different forms in HSE06 and r²SCAN, so part of their difference is one of structure. In HSE06's charge 0 the added atom has displaced one of the stack's own, which leaves Si66 as the interstitial. ", "HSE06": 0.36, "HISS": 0.53, "TASK": 0.31, "r²SCAN": 0.23}, {"member": "in charge +1, 0.9 Å into the Si₀.₇₅Ge₀.₂₅ from interface 1, the (001) interface of Si₀.₇₅Ge₀.₂₅ under Si; in charge 0, 1.5 Å into the Si from interface 1, the (001) interface of Si₀.₇₅Ge₀.₂₅ under Si (started beside Si125)", "note": "In HSE06 these two charges are never the lowest together. In charge 0 the atoms ended in different forms in HSE06 and r²SCAN, so part of their difference is one of structure. In HSE06's charge +2 and +1 the added atom has displaced one of the stack's own, which leaves Si131 as the interstitial. ", "HSE06": 0.34, "HISS": 0.49, "TASK": 0.25, "r²SCAN": 0.25}, {"member": "in charge +1, 0.7 Å into the Si₀.₇₅Ge₀.₂₅ from interface 1, the (001) interface of Si₀.₇₅Ge₀.₂₅ under Si; in charge 0, 1.5 Å into the Si from interface 1, the (001) interface of Si₀.₇₅Ge₀.₂₅ under Si (started beside Si117)", "note": "In HSE06 these two charges are never the lowest together. In HSE06's charge +2 and 0 the added atom has displaced one of the stack's own, which leaves Si121 or Si127 as the interstitial. In HSE06's charge +1 the added atom has pushed one of the stack's own over 2 Å away. The place given is the added atom's, and the trap may lie several Å from it.", "HSE06": 0.3, "HISS": 0.46, "TASK": 0.21, "r²SCAN": 0.22}, {"member": "in charge +1, 7.2 Å into the Si from interface 1, the (001) interface of Si₀.₇₅Ge₀.₂₅ under Si; in charge 0, 7.0 Å into the Si from interface 1, the (001) interface of Si₀.₇₅Ge₀.₂₅ under Si (started beside Si180)", "note": "In HSE06 these two charges are never the lowest together. In charge 0 the atoms ended in different forms in HSE06 and r²SCAN, so part of their difference is one of structure. In HSE06's charge +2 the added atom has pushed one of the stack's own over 2 Å away. The place given is the added atom's, and the trap may lie several Å from it.", "HSE06": 0.32, "HISS": 0.48, "TASK": 0.27, "r²SCAN": 0.21}], "agreement": {"margin": 0.05, "HISS against HSE06": {"on_each_member's_sign": {"agree": 4, "disagree": 0}, "on_each_pair's_order": {"agree": 1, "disagree": 0, "too_close_to_tell": 5}, "mean_difference": 0.16, "mean_absolute_difference_as_percent_of_the_mean_size": 48.5, "mean_absolute_difference_in_changes_between_members_as_percent_of_their_mean_size": null}, "TASK against HSE06": {"on_each_member's_sign": {"agree": 4, "disagree": 0}, "on_each_pair's_order": {"agree": 1, "disagree": 0, "too_close_to_tell": 5}, "mean_difference": -0.07, "mean_absolute_difference_as_percent_of_the_mean_size": 21.2, "mean_absolute_difference_in_changes_between_members_as_percent_of_their_mean_size": null}, "r²SCAN against HSE06": {"on_each_member's_sign": {"agree": 4, "disagree": 0}, "on_each_pair's_order": {"agree": 0, "disagree": 0, "too_close_to_tell": 6}, "mean_difference": -0.103, "mean_absolute_difference_as_percent_of_the_mean_size": 31.1, "mean_absolute_difference_in_changes_between_members_as_percent_of_their_mean_size": null}}}, {"quantity": "the formation energy of charge 0, in eV, with atoms exchanged with their elements", "methods_and_checks": ["Plane-wave PAW DFT, with waves that fade out about a cutoff of 510 eV and end at 561, the one k-point (¼, ¼, ¼) and 0.01 eV of Gaussian smearing. The meta-GGA r²SCAN and the screened hybrid HSE06 each relaxed all the atoms, at a fixed lattice. Each cell is a periodic stack of 200 to 350 atoms or so, and a charge's images are corrected for in a model of layered dielectrics. Each charge has the lowest form that a search found near that site with the charge kept at the defect. Where a level lies outside the stack's gap, one of its charges is only metastable, and may lie several eV over a form that gives its carrier to the bands. A layer's band edges are calculated apart, in the same functional on a k-mesh, and lined up by the potential at its inner atoms. They are the bulk material's, and lack a thin layer's confinement, though a monolayer's are those of the lone sheet. A crystal's have r²SCAN's shift from spin–orbit coupling, which nothing else has, and a glass's lie in the tails of its bands. Against 10 measured levels of dangling bonds at Si and SiC under SiO₂, HSE06 was 0.58 eV off on average (28% of the gap). That failed our check, as it did no better between like cases than predicting no change. On Si its +1/0 levels were on average 0.31 eV too low (28%), and its 0/−1 levels 0.13 eV too high (12%). On SiC those of a C adatom over a second-layer C, which may not be the measured centre, were 2.01 eV too high (62%). Against 46 measured levels of main-group defects in bulk crystals, placed in the middle of such stacks' channels, HSE06 gave a value for 43, and was 0.13 eV off on average (7% of the gap). That missed our marks, but beat predicting no change between like cases. Against 24 measured levels of transition metals placed likewise, HSE06 was 0.18 eV off on average (13% of the gap). That passed our check. Against 7 measured valence offsets of heterojunctions, HSE06 was 0.12 eV off on average (23% of their size). That missed our marks, but beat predicting no change between like cases. HSE06's isotropic hyperfine couplings were a median of 22% from 9 measured ones. That missed our marks, but beat predicting no change between like cases."], "members": [{"member": "6.8 Å into the Si₀.₇₅Ge₀.₂₅ from interface 1, the (001) interface of Si₀.₇₅Ge₀.₂₅ under Si (started beside Si66)", "note": "In charge 0 the atoms ended in different forms in HSE06 and r²SCAN, so part of their difference is one of structure. In HSE06's charge 0 the added atom has displaced one of the stack's own, which leaves Si66 as the interstitial. ", "HSE06": 4.08, "HISS": 4.53, "r²SCAN": 4.05}, {"member": "1.5 Å into the Si from interface 1, the (001) interface of Si₀.₇₅Ge₀.₂₅ under Si (started beside Si117)", "note": "In HSE06's charge +2 and 0 the added atom has displaced one of the stack's own, which leaves Si121 or Si127 as the interstitial. In HSE06's charge +1 the added atom has pushed one of the stack's own over 2 Å away. The place given is the added atom's, and the trap may lie several Å from it.", "HSE06": 4.08, "HISS": 4.53, "r²SCAN": 4.11}, {"member": "1.5 Å into the Si from interface 1, the (001) interface of Si₀.₇₅Ge₀.₂₅ under Si (started beside Si125)", "note": "In charge 0 the atoms ended in different forms in HSE06 and r²SCAN, so part of their difference is one of structure. In HSE06's charge +2 and +1 the added atom has displaced one of the stack's own, which leaves Si131 as the interstitial. ", "HSE06": 4.12, "HISS": 4.57, "r²SCAN": 4.14}, {"member": "7.0 Å into the Si from interface 1, the (001) interface of Si₀.₇₅Ge₀.₂₅ under Si (started beside Si180)", "note": "In charge 0 the atoms ended in different forms in HSE06 and r²SCAN, so part of their difference is one of structure. In HSE06's charge +2 the added atom has pushed one of the stack's own over 2 Å away. The place given is the added atom's, and the trap may lie several Å from it.", "HSE06": 4.14, "HISS": 4.58, "r²SCAN": 4.13}], "agreement": {"margin": 0.05, "all methods": {"on_each_member's_sign": {"agree": 4, "disagree": 0}, "on_each_pair's_order": {"agree": 0, "disagree": 0, "too_close_to_tell": 6}}, "HISS against HSE06": {"on_each_member's_sign": {"agree": 4, "disagree": 0}, "on_each_pair's_order": {"agree": 0, "disagree": 0, "too_close_to_tell": 6}, "mean_difference": 0.448, "mean_absolute_difference_as_percent_of_the_mean_size": 10.9, "mean_absolute_difference_in_changes_between_members_as_percent_of_their_mean_size": null}, "r²SCAN against HSE06": {"on_each_member's_sign": {"agree": 4, "disagree": 0}, "on_each_pair's_order": {"agree": 1, "disagree": 0, "too_close_to_tell": 5}, "mean_difference": 0.0025, "mean_absolute_difference_as_percent_of_the_mean_size": 0.5, "mean_absolute_difference_in_changes_between_members_as_percent_of_their_mean_size": null}}}]}